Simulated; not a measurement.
{"material": "rock-salt SrO with 2 Mg for Sr in 16 formula units, with its cations in a quasi-random order, stress-free", "wanted": "its energy against competing phases", "series": ["rock-salt MO with 2 Mg for M in 16 formula units, with its cations in a quasi-random order, stress-free: M changes", "rock-salt SrO with 2 M for Sr in 16 formula units, with its cations in a quasi-random order, stress-free: M changes", "rock-salt SrO with n times 1 Mg for Sr, with its cations in a quasi-random order, stress-free: the share changes"], "method": "Plane-wave PAW DFT in VASP 6.6.1 (a patched build, r10), at 0 K and without spin, in a neutral periodic cell, Sr₁₄Mg₂O₁₆. It has a cutoff of 600 eV, mostly the GW potentials, a correction for Pulay stress, and 16 k-points, moved a quarter of a step off Γ. Its cations' order is the one in that cell whose pair correlations are nearest to a random alloy's. The learned potential PET-MAD searched for distortions from 34 shaken starts, and PBEsol relaxed its lowest 3 minima and went on from the lowest. Each functional relaxed the atoms and the lattice itself, and went on downhill wherever a vibration at Γ was unstable, alone or with a strain, whose stiffness was taken from the learned potential. So only distortions with this cell's period were tried. Each other phase has its own search and relaxations, in a cell and on a k-mesh of its own. HSE06's energies are for the r²SCAN+rVV10 structures, as PBEsol's on a fine k-mesh plus the hybrid's change from it on a coarse one.", "definitions": "A formula unit is that of the undoped host, SrO, with its share of any added or missing atoms. Energies have no zero-point or thermal part, and no surfaces. A cell's framework is the bonds of the cations on Sr's sites, up to 1.3 times each one's mean length. The cell counts as its phase while it keeps most of the ideal framework's bonds, gains few others, and keeps roughly its shape, so it may be tilted, distorted, or rebuilt around a dopant. Coordinations are Hoppe's effective ones. Other compounds of these elements, which weren't tried, may lie lower.", "known_errors": ["Against measurements, where the first method is judged by marks that were set beforehand.", "Whether (Be,Mg)O films grow as rock salt or as wurtzite, in r²SCAN+rVV10, PBEsol, the LDA and HSE06: it's right in 2, 2, 2 and 2 of 2 (mark 100%). That passes.", "No energy of splitting has a check against measurements.", "In four cases, finer k-meshes moved these energies by up to 1.5 meV per formula unit (6% of that difference), and HSE06's by up to 4 meV (1% of that one).", "A doped cell is one arrangement, and not an average over them. So the arrangement, and the cell's shape, can decide the sign of a change, and of a trend with the share.", "The learned potential slightly favours polar forms. Of the first 135 cells that were searched again from another seed, two ended lower, by 1 and 4 meV per formula unit. "], "a_formula_unit_could_split_into": {"rock-salt SrO": 0.875, "rock-salt MgO": 0.125}, "its energy over the compounds into which it could split, in meV per formula unit": {"r²SCAN+rVV10": 185.9, "PBEsol": 162.0, "LDA": 172.1, "HSE06": 178.3, "methods_agree_on_the_sign": "yes"}, "each_phase_in_r²SCAN+rVV10": {"rock-salt": {"space_group": "Cm", "a_b_c_A": [5.04, 5.08, 5.08], "volume_per_formula_unit_A3": 32.52, "mean_bond_A_and_coordination": {"Mg": [2.14, 3.6], "Sr": [2.544, 5.9]}, "framework's_bonds": {"ideal": 96, "lost": 2, "new": 0}, "largest_shift_from_an_ideal_site_A": 0.52, "HSE06_gap_eV": 4.97}, "rock-salt SrO": {"space_group": "Fm-3m", "a_b_c_A": [5.142, 5.142, 5.142], "volume_per_formula_unit_A3": 33.99, "mean_bond_A_and_coordination": {"Sr": [2.571, 6.0]}, "framework's_bonds": {"ideal": 48, "lost": 0, "new": 0}, "largest_shift_from_an_ideal_site_A": 0.0, "HSE06_gap_eV": 4.81}, "rock-salt MgO": {"space_group": "Fm-3m", "a_b_c_A": [4.187, 4.187, 4.187], "volume_per_formula_unit_A3": 18.35, "mean_bond_A_and_coordination": {"Mg": [2.093, 6.0]}, "framework's_bonds": {"ideal": 48, "lost": 0, "new": 0}, "largest_shift_from_an_ideal_site_A": 0.0, "HSE06_gap_eV": 6.66}}, "run_times": ["a search with the learned potential PET-MAD, 3 runs (16 to 32 atoms): 26 to 98 s each on 16 vCPUs (AMD EPYC, Intel Xeon).", "PBEsol relaxation in VASP, 6 runs (32 atoms): 246 to 1,243 s each on 32 vCPUs (AMD EPYC, Intel Xeon).", "PBEsol forces on displaced atoms in VASP, 8 runs (32 atoms): 1,156 to 2,030 s each on 32 vCPUs (AMD EPYC, Intel Xeon).", "r²SCAN+rVV10 relaxation in VASP, 2 runs (32 atoms): 975 to 1,512 s each on 32 vCPUs (AMD EPYC, Intel Xeon).", "PBEsol permittivity and Born charges by perturbation theory in VASP, 2 runs (32 atoms): 1,692 to 2,124 s each on 32 vCPUs (Intel Xeon).", "r²SCAN+rVV10 forces on displaced atoms in VASP, 6 runs (32 atoms): 700 to 1,368 s each on 32 vCPUs (AMD EPYC).", "r²SCAN+rVV10 relaxation under constant forces in VASP, 5 runs (32 atoms): 1,412 to 4,456 s each on 32 vCPUs (AMD EPYC).", "r²SCAN+rVV10 levels on a fine mesh in VASP (32 atoms): 922 s on 32 vCPUs (Intel Xeon).", "PBEsol relaxation under constant forces in VASP, 3 runs (32 atoms): 305 to 1,270 s each on 32 vCPUs (AMD EPYC, Intel Xeon).", "PBEsol levels on a fine mesh in VASP, 2 runs (32 atoms): 484 to 518 s each on 32 vCPUs (AMD EPYC).", "LDA relaxation in VASP (32 atoms): 735 s on 32 vCPUs (Intel Xeon).", "LDA forces on displaced atoms in VASP, 3 runs (32 atoms): 723 to 1,372 s each on 32 vCPUs (AMD EPYC, Intel Xeon).", "LDA permittivity and Born charges by perturbation theory in VASP (32 atoms): 1,410 s on 32 vCPUs (AMD EPYC).", "LDA relaxation under constant forces in VASP, 4 runs (32 atoms): 671 to 1,238 s each on 32 vCPUs (AMD EPYC, Intel Xeon).", "LDA levels on a fine mesh in VASP (32 atoms): 318 s on 32 vCPUs (AMD EPYC).", "HSE06 single point in VASP, 3 runs (16 to 32 atoms): 140 to 2,334 s each on 32 vCPUs (AMD EPYC).", "dielectric-dependent hybrid single point in VASP (32 atoms): 2,472 s on 32 vCPUs (Intel Xeon).", "PBEsol relaxation in VASP, 4 runs (16 atoms): 27 to 211 s each on 16 vCPUs (AMD EPYC, Intel Xeon).", "PBEsol forces on displaced atoms in VASP, 2 runs (16 atoms): 86 to 356 s each on 16 vCPUs (AMD EPYC).", "r²SCAN+rVV10 relaxation in VASP, 2 runs (16 atoms): 439 to 925 s each on 16 vCPUs (AMD EPYC).", "PBEsol permittivity and Born charges by perturbation theory in VASP, 2 runs (16 atoms): 111 to 752 s each on 16 vCPUs (AMD EPYC, Intel Xeon).", "r²SCAN+rVV10 forces on displaced atoms in VASP, 2 runs (16 atoms): 383 to 888 s each on 16 vCPUs (AMD EPYC).", "LDA relaxation in VASP, 2 runs (16 atoms): 36 to 299 s each on 16 vCPUs (AMD EPYC, Intel Xeon).", "LDA forces on displaced atoms in VASP, 2 runs (16 atoms): 42 to 158 s each on 16 vCPUs (AMD EPYC, Intel Xeon).", "PBEsol levels on a fine mesh in VASP, 2 runs (16 atoms): 38 to 141 s each on 16 vCPUs (Intel Xeon)."]}